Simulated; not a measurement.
{"formula": "Ti5Mn4Sn", "space_group": "P4/mmm", "property": "plasma frequency and Fermi velocity", "method": {"name": "r²SCAN", "program": "The DFT code and BoltzTraP2 26.3.1", "known_error": "In our tests on 28 metals, its plasma frequencies missed the measured ones by 13% in the median and were mostly too high, most of all in the magnets Fe and FeSn, at 1.7 and 2.6 times the measured."}, "notes": ["BoltzTraP2 interpolated the bands from 1221 irreducible k-points. The sums over the Fermi surface are at 300 K, without spin–orbit coupling. The plasma frequency is Drude's, unscreened. All electrons are taken to have one mean free path λ, which isn't calculated. Correlations that make electrons heavier are left out.", "These are the figures of the magnetic order that is given, and can change much with that order.", "The remaining notes are on the crystal's structure and ground state.", "r²SCAN can give a metal moments that are too large, or that the real one lacks, and can choose the wrong order.", "r²SCAN's large moments on Mn made several metals' volumes over 5% too large in our tests."], "caution": "The crystal's structure or ground state is in some doubt; see the notes after the results.", "values": {"plasma_frequency_eV": 3.84, "rms_fermi_velocity_1e5_m_per_s": 3.05, "resistivity_times_mean_free_path_1e-16_ohm_m2": 11.4, "lowest_plasma_frequency_eV": 1.8, "highest_plasma_frequency_eV": 4.52, "resistivity_times_mean_free_path_along_best_axis_1e-16_ohm_m2": 8.32, "resistivity_times_mean_free_path_along_worst_axis_1e-16_ohm_m2": 42.1}, "structure": {"cell": {"a": 3.189, "c": 15.46}, "sites": [["Ti", "1a", 0, 0, 0], ["Ti", "2g", 0, 0, 0.1973], ["Ti", "2g", 0, 0, 0.3812], ["Mn", "2h", 0.5, 0.5, 0.0972], ["Mn", "2h", 0.5, 0.5, 0.294], ["Sn", "1d", 0.5, 0.5, 0.5]], "relaxed_in": "r²SCAN", "starting_structure": "a calculated one from the Alexandria database"}, "ground_state": {"method": "r²SCAN", "program": "dft", "energy_above_hull_meV_per_atom": 84, "magnetic_order": "antiferromagnetic", "kind_of_order_is_decided_in_this_method": false}, "notes_on_the_results": {"notes": ["The plasma frequency is 4.52 eV in the ab plane and 1.80 along c, with a root mean square of 3.84. On their own k-mesh, these sums have 0.96 states per eV and atom at the Fermi level.", "The resistivity times λ is 8.32 × 10⁻¹⁶ Ω m² in the ab plane and 42.1 along c, with a harmonic mean of 11.4.", "The remaining notes are on the crystal's structure and ground state.", "The magnetic order is undecided, since the lowest states are too close to rank with confidence."]}, "run_times": {"this_property": ["r²SCAN single point with band energies, 11 runs (20 atoms, 288 k-points, spin-polarised): from 36 s (bands at 42 k-points) to 2.0 min (bands at 320 k-points) on 16 vCPUs (AMD EPYC), summing to 15 min.", "BoltzTraP2, band interpolation and Boltzmann transport, 4 runs (20 atoms, 46 bands): from 6 s (42 irreducible k-points) to 20 s (1,221 irreducible k-points) on 4 vCPUs (AMD EPYC), summing to 45 s.", "Together these used 4.1 vCPU-hours."]}}